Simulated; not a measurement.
{"material": "Hf0.5Zr0.5O2 with Ca on 6.25% of the cation sites and compensating vacancies on 3.12% of the O sites, as a (001) film at +2% biaxial strain", "wanted": "its permittivity, stiffness and piezoelectric constants", "series": ["Hf0.5Zr0.5O2 with n Ca on cation sites and n anion vacancies, in a cell of 32 formula units, as a (001) film at +2% strain: the number n changes", "Hf0.5Zr0.5O2 with 2 X on cation sites and 2 anion vacancies, in a cell of 32 formula units, as a (001) film at +2% strain: the element X changes", "Hf0.5Zr0.5O2 with 2 Ca on cation sites and 2 anion vacancies, in a cell of 32 formula units, as a (001) film: the strain changes", "Fluorite oxides with 2 Ca on cation sites and 2 anion vacancies, in a cell of 32 formula units, as a (001) film at +2% strain: the host changes"], "method": "Plane-wave PAW DFT in our DFT code, at 0 K, in a neutral periodic cell of 32 formula units, Hf15Zr15Ca2O62, with a smooth cutoff centred at 570 eV (510 in HSE06). Structures were searched with the learned potential PET-MAD, and relaxed on the forces of r²SCAN+rVV10. The cations are in one fixed quasi-random arrangement. Vacancies and guest anions are on the lowest sites that a search of each stress-free phase found. The search for the tetragonal phase leans against forms in which Hf and Zr lose their eighth bond, so such a form can lie lower. The film is a bulk cell with no surfaces, whose plane is held at this strain from the same composition's stress-free polar phase (positive is tensile). It can stretch and shear out of that plane. The other phases are clamped to that plane, each in the lowest of the orientations that fit it best. One that wasn't found may last in an orientation that fits less well. Values in r²SCAN, PBEsol and LDA are each relaxed again in that functional, on its own lattice. Gaps are between the last filled and the first empty level on four k-points that include Γ, after a search for lower electronic states, and HSE06's are on the r²SCAN+rVV10 structures. Optical permittivities and Born charges are by perturbation theory, on k-points that our DFT code refines. The ions' harmonic response, the stiffness and the Berry phases are by finite differences on the k-point (¼, ¼, ¼).", "definitions": "Permittivities are relative and at fixed strain, stiffnesses are at fixed field, and piezoelectric constants are the proper ones. All are those of one domain, with no part from moving walls, hopping defects or a change of phase. Axes 1, 2 and 3 are x, y and z, which lie along or near each cell's a, b and c. In the polar phase a is the long axis, and c points along the polarisation as counted from the fluorite structure. The tetragonal phase has a cell like the fluorite's, and its fourfold axis is that of its largest shift, which is usually a. d33f is along the normal of the film, with the plane across it clamped. A mean is a third of the trace. Stiffnesses are the slopes of the stress in the strained state, and C13 is that of σ3. The effective polar frequency is that at which one vibration with all the Born charges' strength would give the ions' part of the permittivity. The shifts are means along axis 3, for a field or a strain along it, and linearity is tested only there. Coordinations are Hoppe's effective ones.", "known_errors": ["Mean errors of r²SCAN+rVV10 against measurements at room temperature, with marks that were set beforehand: monoclinic and polar fluorites' static permittivity, 17% on 4 values (mark 25%); bulk yttria-stabilised zirconia's static permittivity, 21% on 4 values (mark 20%) and 44% on 1 change with doping, which misses; doped tetragonal and cubic films' static permittivity, 41% on 6 values (mark 25%), which misses; yttria-stabilised zirconia's optical permittivity, 9% on 1 value (mark 10%).", "For HfO2 and its alloys alone, the sizes were off by these amounts: static permittivity −31 to +145% (8 values).", "For ZrO2 and its alloys alone, the sizes were off by these amounts: static permittivity −11 to +27% (6 values); optical permittivity +9% (1 value).", "Laboratories differ by up to about half on these permittivities. Stiffnesses, piezoelectric constants, strained films and uncompensated vacancies weren't checked against measurements.", "Against denser k-meshes, in one or two doped cells, the semilocal permittivities, stiffnesses and e33 moved by 0.2% at most, and the shears' e by under 2%, but the one k-point splits tetragonal HfO2's two equal principal values by up to 6%.", "In 16 polar cells VASP, along our DFT code's patterns of shifts, differed on average by 2.9% in the ions' part of ε33, 3.7% in e33 and 0.6% in C33.", "In 3 doped hafnias, the standard deviation between two or three quasi-random arrangements was 0 to 2% in the monoclinic phase's mean static permittivity, 1 to 5% in the polar one's, 18 to 39% in the tetragonal one's and 7 to 43% in e33.", "In 5 doped zirconias, the standard deviation between two or three quasi-random arrangements was 0 to 1% in the monoclinic phase's mean static permittivity, 1 to 10% in the polar one's, 2 to 7% in the tetragonal one's and 3 to 32% in e33."], "doubts": ["Some of these results are doubtful; see the notes after them."], "phases": {"polar orthorhombic (Pca2₁)": {"mean_static_permittivity": {"r²SCAN+rVV10": 24.9, "r²SCAN": 25.9, "PBEsol": 26.3, "LDA": 24.4}, "static_permittivity_normal_to_the_film": {"r²SCAN+rVV10": 26.6, "r²SCAN": 27.7, "PBEsol": 27.6, "LDA": 25.6}, "static_permittivity_11_22_33": {"r²SCAN+rVV10": [21.3, 26.7, 26.6], "r²SCAN": [21.7, 28.2, 27.7], "PBEsol": [22.7, 28.7, 27.6], "LDA": [21.4, 26.3, 25.6]}, "mean_optical_permittivity": {"r²SCAN+rVV10": 4.75, "r²SCAN": 4.72, "PBEsol": 5.16, "LDA": 5.17}, "e33_C_per_m2": {"r²SCAN+rVV10": -1.75, "r²SCAN": -1.67, "PBEsol": -1.68, "LDA": -1.78}, "e31_C_per_m2": {"r²SCAN+rVV10": -2.24, "r²SCAN": -2.76, "PBEsol": -2.23, "LDA": -1.57}, "e32_C_per_m2": {"r²SCAN+rVV10": -1.82, "r²SCAN": -1.93, "PBEsol": -1.77, "LDA": -1.59}, "e15_C_per_m2": {"r²SCAN+rVV10": -0.45, "r²SCAN": -0.56, "PBEsol": -0.48, "LDA": -0.32}, "e24_C_per_m2": {"r²SCAN+rVV10": 0.42, "r²SCAN": 0.36, "PBEsol": 0.44, "LDA": 0.51}, "d33f_pm_per_V": {"r²SCAN+rVV10": -5.13, "r²SCAN": -4.91, "PBEsol": -5.12, "LDA": -5.25}, "C11_C22_C33_GPa": {"r²SCAN+rVV10": [261, 345, 342], "r²SCAN": [218, 338, 341], "PBEsol": [250, 331, 328], "LDA": [305, 354, 341]}, "C23_C13_C12_GPa": {"r²SCAN+rVV10": [107, 82, 82], "r²SCAN": [104, 67, 63], "PBEsol": [105, 81, 80], "LDA": [115, 103, 107]}, "C44_C55_C66_GPa": {"r²SCAN+rVV10": [79, 62, 89], "r²SCAN": [77, 52, 83], "PBEsol": [74, 58, 84], "LDA": [79, 69, 96]}, "gap_eV": {"r²SCAN+rVV10": 3.89, "r²SCAN": 3.97, "PBEsol": 3.51, "LDA": 3.46, "HSE06": 5.03}, "lattice_constants_A": {"r²SCAN+rVV10": [5.362, 5.146, 5.042], "r²SCAN": [5.378, 5.158, 5.06], "PBEsol": [5.354, 5.14, 5.034], "LDA": [5.305, 5.102, 4.987]}, "what_explains_them_in_r²SCAN+rVV10": {"angles_deg": [89.8, 90.1, 90.0], "volume_per_cation_site_A3": 34.78, "density_g_per_cm3": 7.635, "by_element": {"Ca": {"coordination": 5.9, "bond_A": 2.328, "bader_charge_e": 1.59, "mean_born_charge_e": 2.52, "shift_against_O_pm_per_MV_per_cm": 1.0, "shift_against_O_pm_per_percent_of_strain": -2.06}, "Hf": {"coordination": 6.5, "bond_A": 2.137, "bader_charge_e": 2.73, "mean_born_charge_e": 5.18, "shift_against_O_pm_per_MV_per_cm": 0.92, "shift_against_O_pm_per_percent_of_strain": -1.21}, "Zr": {"coordination": 6.3, "bond_A": 2.148, "bader_charge_e": 2.68, "mean_born_charge_e": 5.26, "shift_against_O_pm_per_MV_per_cm": 1.03, "shift_against_O_pm_per_percent_of_strain": -1.22}, "O": {"coordination": 3.3, "bond_A": 2.147, "bader_charge_e": -1.36, "mean_born_charge_e": -2.61}}, "mean_stress_in_the_plane_GPa": 7.8, "anions'_mean_polar_shift_A": 0.246, "vacancies'_and_guest_anions'_sites": [{"what": "anion vacancy", "bonded_sites": ["Ca", "Hf", "Zr"], "nearest_dopant_A": 2.1, "nearest_vacancy_A": 7.0}, {"what": "anion vacancy", "bonded_sites": ["Ca", "Hf", "Zr"], "nearest_dopant_A": 2.1, "nearest_vacancy_A": 7.0}], "effective_polar_frequency_per_cm": 281, "ions'_part_of_the_permittivity_33": {"linear": 21.9, "between fields of ±1 MV/cm": 22.0}, "with_the_ions_clamped": {"e33_C_per_m2": 0.51, "C33_GPa": 400}, "ions'_part_of_e33_C_per_m2": {"linear": -2.26, "between strains of ±0.5%": -2.26}}, "second_code": {"method": "VASP 6.6.1, in r²SCAN+rVV10 at 600 eV on a shifted 2×2×2 k-mesh, from its own forces, stresses and Berry phases at our DFT code's structure, with the ions free only along our DFT code's patterns of shifts", "ions'_part_of_the_permittivity_33": {"our DFT code": 21.94, "VASP": 21.59}, "e33_C_per_m2": {"our DFT code": -1.75, "VASP": -1.77}, "C33_GPa": {"our DFT code": 342, "VASP": 343}}}, "tetragonal (P4₂/nmc)": {"orientation": "It has its fourfold axis in the film's plane.", "mean_static_permittivity": {"r²SCAN+rVV10": 33.2, "r²SCAN": 36.3, "PBEsol": 34.6, "LDA": 31.9}, "static_permittivity_normal_to_the_film": {"r²SCAN+rVV10": 39.7, "r²SCAN": 43.2, "PBEsol": 41.4, "LDA": 37.4}, "static_permittivity's_principal_values": {"r²SCAN+rVV10": [24.1, 31.6, 44.0], "r²SCAN": [24.7, 33.3, 50.8], "PBEsol": [26.3, 32.7, 44.9], "LDA": [24.6, 30.3, 40.8]}, "mean_optical_permittivity": {"r²SCAN+rVV10": 4.73, "r²SCAN": 4.7, "PBEsol": 5.14, "LDA": 5.17}, "gap_eV": {"r²SCAN+rVV10": 4.47, "r²SCAN": 4.53, "PBEsol": 3.97, "LDA": 3.92, "HSE06": 5.61}, "lattice_constants_A": {"r²SCAN+rVV10": [5.362, 5.146, 5.041], "r²SCAN": [5.378, 5.158, 5.059], "PBEsol": [5.354, 5.14, 5.033], "LDA": [5.305, 5.102, 4.984]}, "share_of_Hf_and_Zr_with_eight_bonds_of_those_that_vacancies_allow": {"r²SCAN+rVV10": 0.31, "r²SCAN": 0.27, "PBEsol": 0.31, "LDA": 0.4}, "what_explains_them_in_r²SCAN+rVV10": {"angles_deg": [89.8, 89.6, 90.0], "volume_per_cation_site_A3": 34.77, "density_g_per_cm3": 7.637, "by_element": {"Ca": {"coordination": 6.2, "bond_A": 2.374, "bader_charge_e": 1.61, "mean_born_charge_e": 2.53, "shift_against_O_pm_per_MV_per_cm": 1.37}, "Hf": {"coordination": 6.2, "bond_A": 2.126, "bader_charge_e": 2.72, "mean_born_charge_e": 5.18, "shift_against_O_pm_per_MV_per_cm": 1.38}, "Zr": {"coordination": 6.4, "bond_A": 2.154, "bader_charge_e": 2.69, "mean_born_charge_e": 5.28, "shift_against_O_pm_per_MV_per_cm": 1.72}, "O": {"coordination": 3.2, "bond_A": 2.147, "bader_charge_e": -1.36, "mean_born_charge_e": -2.61}}, "mean_stress_in_the_plane_GPa": 7.6, "anions'_mean_tetragonal_shift_along_a_b_c_A": [0.28, 0.05, 0.05], "vacancies'_and_guest_anions'_sites": [{"what": "anion vacancy", "bonded_sites": ["Ca", "Hf", "Zr", "Zr"], "nearest_dopant_A": 2.1, "nearest_vacancy_A": 3.3}, {"what": "anion vacancy", "bonded_sites": ["Ca", "Hf", "Hf", "Zr"], "nearest_dopant_A": 2.1, "nearest_vacancy_A": 3.3}], "effective_polar_frequency_per_cm": 236, "ions'_part_of_the_permittivity_33": {"linear": 35.0, "between fields of ±1 MV/cm": 35.2}}}, "monoclinic (P2₁/c)": {"orientation": "It has its long axis (when stress-free) in the film's plane and its twofold axis in the film's plane.", "mean_static_permittivity": {"r²SCAN+rVV10": 17.9, "r²SCAN": 18.4, "PBEsol": 18.8, "LDA": 17.8}, "static_permittivity_normal_to_the_film": {"r²SCAN+rVV10": 20.0, "r²SCAN": 20.4, "PBEsol": 21.0, "LDA": 19.9}, "static_permittivity's_principal_values": {"r²SCAN+rVV10": [15.3, 18.4, 20.1], "r²SCAN": [15.8, 18.9, 20.5], "PBEsol": [16.1, 19.3, 21.1], "LDA": [15.1, 18.2, 19.9]}, "mean_optical_permittivity": {"r²SCAN+rVV10": 4.58, "r²SCAN": 4.56, "PBEsol": 4.96, "LDA": 4.97}, "gap_eV": {"r²SCAN+rVV10": 4.18, "r²SCAN": 4.25, "PBEsol": 3.74, "LDA": 3.68, "HSE06": 5.31}, "lattice_constants_A": {"r²SCAN+rVV10": [5.362, 5.146, 5.153], "r²SCAN": [5.378, 5.158, 5.166], "PBEsol": [5.354, 5.14, 5.15], "LDA": [5.305, 5.102, 5.11]}, "what_explains_them_in_r²SCAN+rVV10": {"angles_deg": [90.1, 99.6, 90.0], "volume_per_cation_site_A3": 35.05, "density_g_per_cm3": 7.577, "by_element": {"Ca": {"coordination": 5.8, "bond_A": 2.272, "bader_charge_e": 1.58, "mean_born_charge_e": 2.55, "shift_against_O_pm_per_MV_per_cm": 0.62}, "Hf": {"coordination": 6.5, "bond_A": 2.12, "bader_charge_e": 2.72, "mean_born_charge_e": 5.12, "shift_against_O_pm_per_MV_per_cm": 0.58}, "Zr": {"coordination": 6.5, "bond_A": 2.132, "bader_charge_e": 2.68, "mean_born_charge_e": 5.19, "shift_against_O_pm_per_MV_per_cm": 0.61}, "O": {"coordination": 3.4, "bond_A": 2.133, "bader_charge_e": -1.36, "mean_born_charge_e": -2.58}}, "mean_stress_in_the_plane_GPa": -0.5, "vacancies'_and_guest_anions'_sites": [{"what": "anion vacancy", "bonded_sites": ["Ca", "Hf", "Zr"], "nearest_dopant_A": 2.1, "nearest_vacancy_A": 7.5}, {"what": "anion vacancy", "bonded_sites": ["Ca", "Hf", "Zr"], "nearest_dopant_A": 2.1, "nearest_vacancy_A": 7.5}], "effective_polar_frequency_per_cm": 343, "ions'_part_of_the_permittivity_33": {"linear": 15.3, "between fields of ±1 MV/cm": 15.3}}}}, "changes": {"from": "Hf0.5Zr0.5O2 with Ca on 6.25% of the cation sites and compensating vacancies on 3.12% of the O sites, as a (001) film at 0% biaxial strain", "the polar phase's static permittivity normal to the film": {"r²SCAN+rVV10": 1.5, "r²SCAN": 2.0, "PBEsol": 1.7, "LDA": 0.5, "methods_agree_on_the_sign": "yes"}, "the polar phase's e33, in C/m²": {"r²SCAN+rVV10": -0.55, "r²SCAN": -0.65, "PBEsol": -0.57, "LDA": -0.48, "methods_agree_on_the_sign": "yes"}, "the polar phase's d33 with its plane clamped, in pm/V": {"r²SCAN+rVV10": -1.91, "r²SCAN": -2.18, "PBEsol": -2.04, "LDA": -1.81, "methods_agree_on_the_sign": "yes"}, "the tetragonal phase's static permittivity normal to the film, with its fourfold axis in the film's plane": {"r²SCAN+rVV10": 2.5, "r²SCAN": 1.8, "PBEsol": 3.4, "LDA": 3.7, "methods_agree_on_the_sign": "yes", "note": "In at least one method the other case's tetragonal cell is far from its pure phase."}}, "r²SCAN+rVV10_structure_of_the_polar_phase": {"cell_A": [[10.724, 0.0, 0.0], [0.0, 10.292, 0.0], [-0.009, 0.04, 10.085]], "fractional_positions": {"Ca": "0.9873 0.9900 0.9919; 0.7630 0.4876 0.7463", "Hf": "0.9841 0.9905 0.5019; 0.0189 0.7556 0.2485; 0.9788 0.4963 0.5031; 0.0120 0.2581 0.7487; 0.7350 0.7594 0.4982; 0.7317 0.2569 0.5024; 0.4994 0.7634 0.7393; 0.5146 0.7570 0.2504; 0.4915 0.4926 0.0021; 0.4872 0.4883 0.5031; 0.5169 0.2569 0.7497; 0.2638 0.9896 0.2509; 0.2351 0.7550 0.9995; 0.2320 0.7572 0.4987; 0.2526 0.2630 0.9914", "Zr": "0.0150 0.7537 0.7501; 0.9857 0.4877 0.9947; 0.0085 0.2688 0.2685; 0.7682 0.9904 0.7457; 0.7688 0.9971 0.2536; 0.7428 0.7672 0.0195; 0.7647 0.4948 0.2488; 0.7359 0.2551 0.9992; 0.4856 0.9891 0.9972; 0.4829 0.9933 0.4985; 0.5161 0.2565 0.2506; 0.2554 0.9910 0.7548; 0.2650 0.4914 0.7451; 0.2674 0.4923 0.2486; 0.2343 0.2542 0.4991", "O": "0.8520 0.8454 0.8701; 0.8874 0.8551 0.6236; 0.8631 0.8613 0.3784; 0.8811 0.8464 0.1337; 0.9387 0.5919 0.8269; 0.8251 0.5996 0.5584; 0.9350 0.5903 0.3178; 0.8138 0.5870 0.0624; 0.8766 0.3383 0.8822; 0.8884 0.3513 0.6200; 0.8601 0.3593 0.3777; 0.8924 0.3614 0.1312; 0.9264 0.0890 0.7966; 0.8126 0.0855 0.5607; 0.9364 0.0934 0.3224; 0.8210 0.1011 0.0838; 0.6071 0.8594 0.8788; 0.6319 0.8861 0.6277; 0.6083 0.8882 0.3773; 0.6365 0.8979 0.1291; 0.5776 0.6488 0.5869; 0.6835 0.6617 0.3204; 0.5739 0.6547 0.0767; 0.6084 0.3818 0.8806; 0.6267 0.3797 0.6206; 0.6132 0.3936 0.3744; 0.6404 0.3883 0.1263; 0.6736 0.1446 0.8293; 0.5676 0.1500 0.5771; 0.6794 0.1580 0.3269; 0.5626 0.1531 0.0765; 0.3596 0.8584 0.8726; 0.3792 0.8596 0.6217; 0.3605 0.8551 0.3728; 0.3907 0.8575 0.1226; 0.4530 0.5947 0.8271; 0.3269 0.5975 0.5759; 0.4340 0.5916 0.3242; 0.3211 0.5880 0.0719; 0.3679 0.3620 0.8705; 0.3863 0.3559 0.6232; 0.3622 0.3593 0.3735; 0.3921 0.3580 0.1219; 0.4226 0.0957 0.8279; 0.3146 0.0931 0.5778; 0.4277 0.0928 0.3252; 0.3061 0.0916 0.0756; 0.1189 0.8759 0.8707; 0.1348 0.8920 0.6219; 0.1109 0.8887 0.3762; 0.1445 0.8809 0.1304; 0.1908 0.6511 0.8248; 0.0752 0.6526 0.5751; 0.1850 0.6547 0.3254; 0.0744 0.6462 0.0786; 0.1217 0.3900 0.8763; 0.1383 0.3882 0.6266; 0.1116 0.3966 0.3781; 0.1389 0.3541 0.1261; 0.1663 0.1475 0.8471; 0.0685 0.1563 0.5714; 0.1770 0.1542 0.3196"}}, "notes_on_the_results": {"doubts": ["In every method the tetragonal cell has distorted with the cell's own period, and only 27 to 40% of the Hf and Zr that could have eight bonds keep them. That can halve its permittivity."]}, "run_times": ["one phase's search with PET-MAD, and its r²SCAN+rVV10 relaxations in our DFT code, 3 runs (94 atoms): 1,163 to 1,721 s each on 4 vCPUs (AMD EPYC).", "one phase's search with PET-MAD, and its r²SCAN+rVV10 relaxations in our DFT code, 3 runs (94 atoms): 2,036 to 2,954 s each on 8 vCPUs (AMD EPYC).", "one phase's r²SCAN+rVV10 relaxations in our DFT code as a clamped film, with starts and steps from PET-MAD, 3 runs (94 atoms): 148 to 433 s each on 8 vCPUs (AMD EPYC, Intel Xeon).", "r²SCAN+rVV10 relaxations and responses to fields and strains, for 3 phases, in our DFT code (94 atoms): 5,317 s on 16 vCPUs (Intel Xeon).", "the phases relaxed again in r²SCAN, in our DFT code, with steps from PET-MAD (94 atoms): 145 s on 8 vCPUs (AMD EPYC).", "r²SCAN relaxations and responses to fields and strains, for 3 phases, in our DFT code (94 atoms): 3,495 s on 16 vCPUs (Intel Xeon).", "the phases relaxed again in PBEsol, in our DFT code, with steps from PET-MAD (94 atoms): 122 s on 8 vCPUs (AMD EPYC).", "PBEsol relaxations and responses to fields and strains, for 3 phases, in our DFT code (94 atoms): 2,483 s on 16 vCPUs (Intel Xeon).", "the phases relaxed again in LDA, in our DFT code, with steps from PET-MAD (94 atoms): 324 s on 8 vCPUs (Intel Xeon).", "LDA relaxations and responses to fields and strains, for 3 phases, in our DFT code (94 atoms): 4,082 s on 16 vCPUs (Intel Xeon).", "HSE06 single points in our DFT code, with a search for lower electronic states (94 atoms): 29 s on one H100."]}